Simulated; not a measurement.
{"formula": "Fe5Ge3O12", "space_group": "Fdd2", "property": "altermagnetism and spin splitting", "method": {"name": "r²SCAN+U (U = 2.5 eV on Fe)", "program": "dft", "known_error": "Its classing of a given order agreed with a second analysis for all 137 antiferromagnets in our tests, and r²SCAN overstated the largest splitting by 40% in the one metal that we set against photoemission (Yang et al., arXiv:2405.12575)."}, "notes": ["These values belong to the calculated collinear order, which may well not be the real one, and another order would have others.", "The remaining notes are on the crystal's structure and ground state.", "In our tests on oxides, the gap in r²SCAN with a U missed measured ones by 0.5 eV on average, and was about as often too wide as too narrow.", "r²SCAN+U can choose the wrong magnetic order, or give one to a crystal that really has none.", "With a U, an order of the d orbitals can distort a crystal far more than it really does."], "caution": "The crystal's structure or ground state is in some doubt; see the notes after the results.", "structure": {"cell": {"a": 9.724, "b": 9.753, "c": 18.87}, "sites": [["Fe", "8a", 0, 0, 0], ["Fe", "8a", 0, 0, 0.2665], ["Fe", "8a", 0, 0, 0.5437], ["Fe", "16b", 0.0051, 0.2554, 0.146], ["Ge", "8a", 0, 0, 0.7705], ["Ge", "16b", 0.0459, 0.2018, 0.3962], ["O", "16b", 0.0776, 0.3613, 0.2266], ["O", "16b", 0.1016, 0.3656, 0.4187], ["O", "16b", 0.1093, 0.3748, 0.5754], ["O", "16b", 0.1126, 0.326, 0.0664], ["O", "16b", 0.1222, 0.1038, 0.4666], ["O", "16b", 0.1216, 0.3456, 0.8768]], "relaxed_in": "r²SCAN+U (U = 2.5 eV on Fe)", "starting_structure": "a calculated one from the Materials Project"}, "values": {"is_altermagnet": true, "largest_spin_moment_within_a_sphere_μB": 3.97, "wave_type": "d", "mean_splitting_in_the_top_1_eV_of_filled_states_eV": 0.005, "mean_splitting_in_the_bottom_1_eV_of_empty_states_eV": 0.03, "largest_splitting_in_those_filled_states_eV": 0.024, "is_clearly_below_other_sorts_of_order": false, "best_other_order_less_best_altermagnet_meV_per_magnetic_atom": 0.3}, "ground_state": {"method": "r²SCAN+U", "program": "dft", "energy_above_hull_meV_per_atom": 29, "magnetic_order": "antiferromagnetic", "kind_of_order_is_decided_in_this_method": false}, "notes_on_the_results": {"notes": ["In the calculated order, spins are parallel out to 3.46 Å, and opposed in all of the Fe2–Fe3 pairs at 3.48 Å and in all of the Fe2–Fe4 pairs at 3.48 Å. An element's sites are numbered as they come in the structure. The real crystal's pattern can be another.", "It is an altermagnet, of d-wave type. No translation or inversion takes one spin's atoms to the other's, but a glide reflection does. So the two spins' bands are split, with a sign that changes across two surfaces through Γ. Of the orders that were searched, the best that isn't an altermagnet lies within 0.5 meV per Fe of it, which is too close to rank. That compares the best order of each sort on the structure and k-points of the search's rougher runs, and so leaves out what each gains by relaxing. An order that alternates from cell to cell is no altermagnet. For each of the 4 distinct ways to double the cell, the one that is most like this order was also run, with no atom moved from this order's own relaxed structure. The lowest of those, which alternates across the (100) planes, lies 3.7 meV per Fe higher. The energy that is given for the best other order counts the lowest of the doubled cells too.", "The splittings leave out spin–orbit coupling, and are between each band and the same band of the other spin at its k-point. A mean splitting is over a mesh of 251 k-points that is skewed to keep off the planes where symmetry allows no splitting. The largest splitting found in the top 1 eV of the filled states is 0.024 eV, between −0.13 and −0.11 eV from the valence top, at a point near k = (0.47, 0.48, 0.16). Bands are paired in order of energy, which understates a splitting where they cross. Here k is in the reciprocal axes of the conventional cell.", "Its class and wave type belong to the distorted crystal, and can be others in space group I-42d, with which the relaxation began.", "The remaining notes are on the crystal's structure and ground state.", "The crystal's relaxation began in space group I-42d with 40 atoms in the primitive cell, and didn't keep that symmetry.", "The magnetic order is undecided, since the lowest states are too close to rank with confidence."]}, "run_times": {"this_property": ["r²SCAN+U single point with band energies (40 atoms, 96 k-points, bands at 125 k-points, spin-polarised): 3.3 min on 16 vCPUs (Intel Xeon).", "r²SCAN+U single point, 5 runs (spin-polarised): from 33 s (40 atoms, 72 k-points) to 17 min (80 atoms, 36 k-points) on 16 vCPUs, summing to 51 min.", "Together these used 14 vCPU-hours."]}}